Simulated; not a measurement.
{"formula": "Sb5O7I", "space_group": "P2_1/c", "property": "relaxed structure and ground state", "method": {"name": "B3LYP", "program": "dft", "in_general": "The crystal is relaxed with density functional theory in a plane-wave PAW code, using B3LYP, a hybrid functional that was fitted to molecules, with a fifth of exact exchange, with spin. DFT starts from a learned potential's guess (PET-MAD or PET-OMat) where that lies near the starting structure, and from the starting structure too where the guess goes far. A few collinear magnetic orders are tried wherever a moment survives, and the relaxation keeps the starting symmetry unless such an order lowers it. All this is at 0 K, for perfectly ordered crystals, without zero-point energy, spin–orbit coupling, a Hubbard U or long-range dispersion forces. Here r²SCAN relaxes each crystal first and searches its magnetic orders. B3LYP then relaxes it again on a coarser k-mesh, and its energy is corrected to the usual mesh by the change that r²SCAN shows between the two. In HSE06, where we tested it, that leaves an error of about 2 meV per atom in an insulator, and up to 20 in a metal. Where both functionals give a crystal no moments and a gap of over 0.15 eV, and r²SCAN shows that the coarser mesh displaces its structure, that is corrected in the same way.", "caveats": ["Spin–orbit coupling, which is left out, may narrow this gap. In our tests on 207 iodides, pooled over methods from PBE and r²SCAN to hybrids and G₀W₀, it took 0.2 eV off the gap in the median, and up to 0.5."]}, "caution": "Some of these results are doubtful; see the notes after them.", "values": {"volume_Å3_per_atom": 23.35, "density_g_per_cm3": 4.64, "band_gap_eV": 3.91, "least_direct_gap_eV": 3.93, "magnetic_order": "none"}, "structure": {"cell": {"a": 7.141, "b": 14.04, "c": 14.163, "beta": 121.24}, "sites": [["Sb", "4e", 0.0549, 0.2317, 0.0914], ["Sb", "4e", 0.3314, 0.2523, 0.4369], ["Sb", "4e", 0.3164, 0.578, 0.07], ["Sb", "4e", 0.338, 0.5664, 0.5884], ["Sb", "4e", 0.357, 0.7364, 0.2643], ["O", "4e", 0.0369, 0.6202, 0.505], ["O", "4e", 0.0918, 0.6797, 0.0342], ["O", "4e", 0.3397, 0.2608, 0.5852], ["O", "4e", 0.4343, 0.6526, 0.5094], ["O", "4e", 0.4464, 0.651, 0.7172], ["O", "4e", 0.4636, 0.6459, 0.0034], ["O", "4e", 0.5008, 0.1463, 0.2855], ["I", "4e", 0.0451, 0.0108, 0.724]], "relaxed_in": "B3LYP", "starting_structure": "a measured one from the Crystallography Open Database", "before_relaxation": {"space_group": "P2_1/c", "cell": {"a": 6.772, "b": 12.726, "c": 13.392, "beta": 120.1}, "sites": [["Sb", "4e", 0.0404, 0.2379, 0.0939], ["Sb", "4e", 0.3243, 0.2419, 0.4316], ["Sb", "4e", 0.3278, 0.5523, 0.0819], ["Sb", "4e", 0.3326, 0.5504, 0.5758], ["Sb", "4e", 0.3494, 0.7447, 0.2619], ["O", "4e", 0.0258, 0.6164, 0.5074], ["O", "4e", 0.0916, 0.6661, 0.0389], ["O", "4e", 0.3351, 0.2486, 0.5853], ["O", "4e", 0.4076, 0.6659, 0.4989], ["O", "4e", 0.4617, 0.6346, 0.7175], ["O", "4e", 0.4736, 0.62, 0.0048], ["O", "4e", 0.4847, 0.141, 0.2787], ["I", "4e", 0.0305, 0.0048, 0.746]]}}, "measured": ["Measured at an unlisted temperature: a = 6.772 Å, b = 12.726 Å, c = 13.392 Å and β = 120.10° (Krämer, Acta Crystallographica B 31, 234, 1975; COD 2106366). The relaxed volume is 21.6% larger. In the measured cell, the relaxed fractional coordinates put the farthest atom 0.36 Å from its measured place. One I atom's nearest neighbours in the measured crystal include O at 3.75 Å, and in the relaxed one those two lie 4.20 Å apart."], "notes_on_the_results": {"notes": ["Relaxed Sb₅O₇I: space group P2_1/c, 52 atoms in the primitive cell, 23.35 Å³ per atom, 4.64 g/cm³", "Neighbours: Sb1 and Sb5 have 3 O at 1.95 to 2.11 Å, 4 Sb at 3.43 to 3.68 Å and 1 I at 4.00 to 4.09 Å [more O from 2.90 Å]. Sb2 has 3 O (1 at 1.95, 1 at 1.96 and 1 at 2.07 Å), 8 Sb (4 at 3.55 to 3.64 and 4 at 4.22 to 4.45 Å) and 2 I at 4.24 and 4.44 Å [7 more O at 3.31 to 4.53 Å]. Sb3 has 3 O (1 at 1.98 and 2 at 2.01 Å), 3 Sb (1 at 3.43, 1 at 3.55 and 1 at 3.62 Å) and 2 I at 3.71 and 3.80 Å [1 more O at 3.89 Å]. Sb4 has 3 O (1 at 1.97, 1 at 1.99 and 1 at 2.00 Å), 3 Sb (1 at 3.51, 1 at 3.61 and 1 at 3.68 Å) and 1 I at 3.87 Å [SbO₃I, all to one side, with angles of 74 to 169°; 3 more O at 3.48 to 3.87 Å]. O1, O2, O4, O5, O6 and O7 have 2 Sb at 1.95 to 2.01 Å (119 to 140° apart). O3 has 3 Sb (1 at 2.07, 1 at 2.08 and 1 at 2.11 Å). I has 11 Sb at 3.71 to 4.65 Å.", "Elemental Sb couldn't be calculated in B3LYP, so there is no formation energy.", "Magnetism: no moments.", "r²SCAN had relaxed the crystal to 20.00 Å³ per atom.", "Band gap (B3LYP): 3.91 eV, indirect, from a point near k = (0.5, 0.33, −1) to the zone-boundary point k = (0.5, 0, −1). At their nearest, the two edges' k-points lie 0.15 Å⁻¹ apart. The least direct gap is 3.93 eV, at the zone-boundary point k = (0.5, 0, −1). Spin–orbit coupling, which is left out, may narrow this gap. In our tests on 207 iodides, pooled over methods from PBE and r²SCAN to hybrids and G₀W₀, it took 0.2 eV off the gap in the median, and up to 0.5. On this structure r²SCAN's gap is 2.99 eV, and its least direct gap is 3.00 eV. Here k is in the reciprocal axes of the conventional cell."], "on_the_method": {"caveats": ["Its layers, chains or molecules are all but unbound in this functional, so its volume probably depends on where the relaxation stopped."]}}, "run_times": {"this_calculation": ["The learned potential PET-MAD, first guess at the structure, which DFT may not use (52 atoms): 21 s on 4 vCPUs (AMD EPYC).", "r²SCAN single point, 2 runs (52 atoms): 18 s (12 k-points, spin-polarised) and 22 s (45 k-points) on 16 vCPUs (AMD EPYC).", "r²SCAN single point (52 atoms, 4 k-points): 59 s on 4 vCPUs (Intel Xeon).", "r²SCAN relaxation, 2 runs (52 atoms): 29 s (12 k-points, 8 steps) and 37 s (54 k-points, 2 steps) on 16 vCPUs (AMD EPYC).", "B3LYP relaxation, 2 runs (52 atoms, 4 k-points): 57 s (2 steps) and 2.4 min (10 steps) on 32 vCPUs (AMD EPYC).", "r²SCAN single point with band energies, 3 runs (52 atoms, 8 k-points): from 17 s (bands at 12 k-points) to 80 s (bands at 70 k-points) on 16 vCPUs (AMD EPYC), summing to 2.5 min.", "B3LYP single point with band energies (52 atoms, 4 k-points, bands at 4 k-points): 2.1 min on 32 vCPUs (Intel Xeon).", "Together these used 4.1 vCPU-hours."]}}